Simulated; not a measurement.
{"property": "adsorption energy beyond DFT", "adsorbate": "InMe3", "adsorbate_name": "trimethylindium", "adsorbate_formula": "C3H9In", "surface": "α-cristobalite SiO₂(101) with 4.9 single silanols per nm²", "series": ["Adsorption of compounds of In on α-cristobalite SiO₂(101) with 4.9 single silanols per nm², changing the ligands", "Adsorption of the compounds MMe3 on α-cristobalite SiO₂(101) with 4.9 single silanols per nm², changing the central atom M", "Adsorption of InMe3 on hydroxylated crystalline oxides, changing the oxide", "Adsorption of InMe3 on hydroxylated SiO₂, changing its form and face", "Adsorption of InMe3 on the metals, nitrides and oxides that meet in selective deposition, changing the surface", "Adsorption of InMe3 on α-cristobalite SiO₂(101), changing how the surface is ended"], "definition": "The energy of the slab with one adsorbate, less those of the relaxed clean slab and the free adsorbate, so that a negative one means binding. It has no zero-point, thermal or spin–orbit term.", "slab": "The slab was cut from the bulk crystal, with two sheets of tetrahedra. Its lowest layers are held at the bulk's places, and their cut bonds are capped with H. Its top was annealed with the learned potential PET-MAD-S 1.6, and r²SCAN+rVV10 then chose among several forms. Its cell has 64 O, 32 Si and 16 H, and one adsorbate on one side, which is 0.61 per nm².", "structures": "A value beyond DFT is from single points on r²SCAN+rVV10's lattice and structures, and not at its own minimum. The structure with the adsorbate is the lowest found in which it stays whole, from poses that learned potentials proposed. Its In is bonded to 1 O of the surface.", "methods": {"RPA": "Exact exchange and the RPA's correlation on PBEsol's orbitals, with PAW, cutoffs of 570 eV for the orbitals and 200 eV for the response, and the DFT code's own corrections for that cutoff and for the mesh. It takes the whole slab, without spin, in a cell 24 Å high, with the Γ point, and the free adsorbate in a box. rSE adds renormalised single excitations.", "CCSD(T)-corrected": "The slab's value in RPA+rSE, plus CCSD(T)'s less RPA+rSE's on the slab's atoms that lie round the adsorbate, which are cut alike from the clean slab. With H on their 11 cut bonds they make a cluster of 2 separate pieces, H14O11Si6 and H2O. CCSD(T) is MP2, extrapolated from triple- and quadruple-zeta sets with half of the counterpoise correction, plus its difference from MP2 in the smaller set, with frozen cores, frozen natural orbitals and a tolerance of 1 meV. The sets are correlation-consistent, with diffuse functions on O, and core–valence ones on In, with a pseudopotential past Ni. The cluster's RPA is extrapolated like its MP2, and its functionals take the larger set.", "the functionals": "Plane-wave PAW DFT, with a dipole correction and Gaussian smearing of 0.01 eV, extrapolated to none. r²SCAN+rVV10 relaxed the slabs at a cutoff of 570 eV with the Γ point. rev-vdW-DF2, RPBE-D3, HSE06-D3 and ωB97M-V are self-consistent single points on those structures, at 510 eV (570 for ωB97M-V). D3 is the dftd3 library's, with zero damping for RPBE and Becke–Johnson damping for HSE06. The free adsorbate is in a box, at Γ, relaxed from a conformer that the learned potential OrbMol chose. The DFT code's cutoffs are the middle of a smooth edge, and its single points have its search for lower electronic states. The slab's runs have no spin, and that with the adsorbate was tested for a magnetic state."}, "known_errors": {"beyond DFT": "This sort of face and adsorbate is unchecked against measurements. Against 14 measured energies of small molecules on hydroxylated silica, CCSD(T)-corrected erred by 0.43 eV (79%) on average, nearly all by binding too strongly, which missed our marks; r²SCAN+rVV10 erred by 0.51 eV (95%) in the same cases. All but one set a powder against the best site of one patch of glass, which is a hollow or a strained Si. In tests of convergence alone, a finer mesh or a higher response cutoff moved the RPA by 0.01 eV (1%) on average. A larger cluster moved the corrected value by 0.01 eV (1%). It also keeps the difference between RPA+rSE in plane waves and in Gaussians, which was 0.02 eV (2%) on average and 0.09 eV at most.", "the functionals": "Against 14 measured energies of small molecules on hydroxylated silica, r²SCAN+rVV10 failed our check. It missed them by 0.51 eV on average (95% of their mean), mostly binding too strongly, and changes between like cases by 0.30 eV (326%). The other methods' errors in the energies were 83% in rev-vdW-DF2, 78% in RPBE-D3, 101% in HSE06-D3 and 93% in ωB97M-V. All but one of those cases set a powder against the best site of a small patch of glass, which has deep hollows and strained Si. They leave out additions across a Si–O bond, by a rule made after the first results. On quartz, the one crystal, r²SCAN+rVV10's error was 5%. None of those adsorbates had In. In 76 adsorptions of molecules on silicon and, less often, its oxide and nitride, mostly weak ones, the mean differences from our values corrected to CCSD(T) were 8% (0.05 eV) for r²SCAN+rVV10, 10% for rev-vdW-DF2, 12% for ωB97M-V, 15% for RPBE-D3 and 17% for HSE06-D3. In 70 random cases, two searches that were at least as thorough as this one differed by over 0.05 eV in five (by up to 1.2 eV, or about 50%), and in a sixth only one of them found a minimum with the molecule whole. So a lower structure is missed in a few per cent or more. In 25 cases, 1.3 to 2 times the area moved the energy by 0.02 eV on average (1%), and 0.19 at most. In 27 cases on nine crystalline faces, a slab half as thick again moved it by 0.01 eV on average (1%) and 0.08 at most, but on rutile TiO₂(110) the thickness moved it by up to 0.3 eV (12%)."}, "adsorption_energy_eV": {"CCSD(T)-corrected": -0.76, "RPA+rSE": -0.78, "RPA": -0.69, "r²SCAN+rVV10": -0.87, "rev-vdW-DF2": -0.69, "RPBE-D3": -0.62, "HSE06-D3": -0.9, "ωB97M-V": -0.85}, "agreement": "All the methods agree on the sign.", "by_how_much_each_binds_more_than_that_CCSD(T)_value_percent": {"RPA+rSE": 3, "RPA": -9, "r²SCAN+rVV10": 14, "rev-vdW-DF2": -9, "RPBE-D3": -18, "HSE06-D3": 18, "ωB97M-V": 12}, "parts_of_RPA+rSE_eV": {"without_correlation": -0.04, "RPA_correlation": -0.65, "single_excitations": -0.09}, "the_cluster": {"adsorption_energy_on_it_alone_eV": {"r²SCAN+rVV10": -0.5, "ωB97M-V": -0.46, "Hartree–Fock": 0.18, "MP2": -0.43, "RPA": -0.33, "RPA+rSE": -0.45, "CCSD(T)": -0.43}, "the_slab's_CCSD(T)_value_with_r²SCAN+rVV10_in_place_of_RPA+rSE_eV": -0.8, "whole_counterpoise_correction_of_extrapolated_MP2_eV": 0.015, "largest_T1_diagnostic": 0.012, "structure": {"about": "In Å, with z along the outward normal. The cluster's last 11 H are its caps.", "adsorbate": ["In 0.00 0.00 0.00", "C -0.89 -1.91 -0.54", "H -1.77 -2.07 0.10", "H -0.21 -2.75 -0.41", "H -1.22 -1.88 -1.58", "C -1.29 1.76 -0.23", "H -1.56 2.19 0.73", "H -2.19 1.46 -0.77", "H -0.70 2.48 -0.81", "C 1.84 0.16 1.15", "H 1.64 0.07 2.22", "H 2.53 -0.64 0.87", "H 2.32 1.12 0.98"], "cluster": ["O 1.62 1.12 -4.58", "Si 1.82 -2.95 -4.06", "Si -1.92 0.30 -4.04", "O -0.46 -0.34 -3.77", "O -1.79 1.86 -3.65", "O 1.93 -1.37 -3.75", "Si 1.10 -0.01 -3.55", "Si -2.67 3.21 -3.58", "O -1.81 -3.82 -3.53", "Si -0.50 -4.70 -3.17", "Si -4.24 -1.48 -3.16", "O 0.78 -3.70 -3.09", "O -2.98 -0.46 -3.09", "O 1.33 0.51 -2.01", "O -2.56 3.95 -2.14", "H 2.25 0.64 -1.73", "H -2.24 3.41 -1.40", "O 0.98 4.24 -1.68", "O -0.84 -5.45 -1.78", "O -4.55 -2.13 -1.70", "H 1.76 4.05 -1.16", "H -0.48 -6.34 -1.66", "H -3.85 -2.64 -1.28", "H 2.08 1.96 -4.61", "H 1.37 -3.15 -5.47", "H 3.18 -3.50 -3.84", "H -2.34 0.08 -5.44", "H -2.19 4.19 -4.59", "H -4.06 2.79 -3.91", "H -2.51 -3.83 -4.19", "H -0.28 -5.70 -4.25", "H -4.01 -2.53 -4.19", "H -5.48 -0.75 -3.50", "H 1.11 4.63 -2.55"]}}, "run_times": ["r²SCAN+rVV10 and ωB97M-V on capped clusters or the free adsorbate, in a quadruple-zeta basis, in the DFT code (47 atoms): 13 s on one H200.", "r²SCAN+rVV10 and ωB97M-V on capped clusters or the free adsorbate, in a quadruple-zeta basis, in the DFT code (13 atoms): 13 s on 16 vCPUs (Intel Xeon).", "MP2 on capped clusters or the adsorbate, in triple- and quadruple-zeta bases, in the DFT code (47 atoms): 115 s on one H200.", "MP2 on capped clusters or the adsorbate, in triple- and quadruple-zeta bases, in the DFT code (13 atoms): 10 s on 16 vCPUs (AMD EPYC).", "the RPA on PBEsol's orbitals, for capped clusters or the adsorbate, in triple- and quadruple-zeta bases, in the DFT code (47 atoms): 121 s on one H200.", "the RPA on PBEsol's orbitals, for capped clusters or the adsorbate, in triple- and quadruple-zeta bases, in the DFT code (13 atoms): 15 s on 16 vCPUs (AMD EPYC).", "CCSD(T) on capped clusters or the free adsorbate, in a triple-zeta basis, in the DFT code (47 atoms): 34 s on one H200.", "CCSD(T) on capped clusters or the free adsorbate, in a triple-zeta basis, in the DFT code (13 atoms): 19 s on 16 vCPUs (AMD EPYC).", "the RPA on PBEsol's orbitals, in the DFT code, 2 runs (112 to 125 atoms): 90 to 93 s each on one H200.", "the RPA on PBEsol's orbitals, for the free adsorbate, in the DFT code (13 atoms): 40 s on one H200."]}